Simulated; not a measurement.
{"material": "ScGa₂ on 6H-SiC(000-1)", "family": "contacts to silicon carbide", "design": {"semiconductor": "6H-SiC", "face": "(000-1)", "contact": "ScGa2"}, "name": "ScGa₂ on 6H-SiC(000-1)", "semiconductor": "6H-SiC", "semiconductor_face": "(000-1)", "contact": "ScGa2", "contact_structure": "relaxed from COD 1523235", "contact_space_group": "Imma", "spin": "none, so any magnetic order is left out", "terminating_element": null, "segregated_element": null, "method": "Periodic cells of alternating semiconductor and contact, each with two interfaces and its own orientation of the contact, which takes the strain. The learned potential PET-MAD chose each cell's endings and arrangement. Our DFT code then relaxed all but the semiconductor's middle in r²SCAN (PAW, 480 eV). A barrier joins r²SCAN's Fermi level to the bulk's HSE06 band edges through the electrostatic potential in that middle, with spin–orbit coupling in the valence edge. It is the named face's, and the interface energy is the mean of that face's and the opposite one's. The interface energy is against the bulk semiconductor and the strained contact, whose strain energy is the learned potential's, at the chemical potentials given, which are in the middle of any range that is left free, and against the pure element for any added atoms. That with no reservoir has each cell at the potentials that favour it least, of those that the two crystals allow. A relaxation has settled once its forces are under 0.12 eV/Å and the next step promises under 0.03 eV, or once they are under 0.35 eV/Å and two steps have gained under 0.03 eV.", "check_against_measurements": {"summary": "This method failed its comparison with measurements on such contacts. Against 8 published barriers of cleanly laid or reacted contacts on bare 6H-SiC, it was 0.39 eV off (root mean square), and 0.18 eV too high on average. Seven more, on oxygen-covered 3C-SiC, were 0.71 eV too low. Over all 15, the difference between two contacts was 0.51 eV off, which is worse than the 0.41 eV of predicting none, and had the right sign in only 12 of 23 pairs that differ by 0.2 eV or more. Most compounds, and interface energies, are unchecked. The calculated gaps are 0.11 to 0.14 eV under the measured ones in Hara's thesis (Kyoto University). So these values are this method's, and aren't known to be a real contact's.", "properties": {}}, "notes": ["on this polar face the barrier is rough, as the potential's slope in the semiconductor's middle is followed in a straight line to the face", "every interface is clean and at 0 K; the search lets the outer 3 to 4 Å of each crystal mix, which for a reactive metal can take up most or all of the contact, as that may be only 11 Å thick", "the search is short and can miss the lowest arrangement, and the barriers have no image lowering or band bending", "the k-mesh is shifted to leave out the zone's centre, so states at a band's very edge aren't sampled; a negative barrier means that the Fermi level lies in the band, and its size is rough", "VASP supplied the band edges' small steps from the k-mesh to the true extrema, and the spin–orbit shift", "the search could add or remove outer atoms, so the element that meets the contact needn't be the one that usually ends this face"], "electron_barrier_eV": 1.16, "hole_barrier_eV": 1.75, "hse06_band_gap_eV": 2.91, "interface_energy_J_per_m2": 1.53, "interface_energy_with_no_reservoir_J_per_m2": 1.98, "values_are": "means over the cells", "cells_without_a_result": 0, "barrier_standard_error_eV": 0.14, "barrier_standard_error_is": "from the 0.27 eV by which such a contact's cells usually scatter", "chemical_potentials_against_the_elements_eV": {"Si": -0.36, "C": -0.36, "Sc": -0.96, "Ga": -0.48}, "cells": [{"contact_face": "(011)", "contact_strains_percent": [3.8, 0.4], "area_angstrom2": 65.6, "formula": "C72Ga40Sc22Si72", "electron_barrier_eV": 1.37, "hole_barrier_eV": 1.54, "interface_energy_J_per_m2": 1.55, "rough_electron_barrier_at_the_opposite_face_eV": 0.89, "k_mesh": [4, 4, 1], "largest_force_eV_per_angstrom": 0.079, "relaxation_settled": true, "thickest_mixed_layer_angstrom": 0.0, "contact_atoms": 62, "contact_atoms_over_3.6_angstrom_from_the_semiconductors": 45, "structure_from_the_learned_potential": {"lattice_angstrom": [[6.153, 5.329, 0.0], [-6.153, 5.329, 0.0], [0.126, 3.978, 40.304]], "species": ["Sc", "Sc", "Sc", "Ga", "Ga", "Ga", "Ga", "Sc", "Ga", "Sc", "Sc", "Ga", "Ga", "Ga", "Si", "Si", "Si", "Si", "Si", "Si", "Si", "Si", "C", "C", "C", "C", "C", "C", "C", "C", "Si", "Si", "Si", "Si", "Si", "Si", "Si", "Si", "C", "C", "C", "C", "C", "C", "C", "C", "Si", "Si", "Si", "Si", "Si", "Si", "Si", "Si", "C", "C", "C", "C", "C", "C", "C", "C", "Si", "Si", "Si", "Si", "Si", "Si", "Si", "Si", "C", "C", "C", "C", "C", "C", "C", "C", "Si", "Si", "Si", "Si", "Si", "Si", "Si", "Si", "C", "C", "C", "C", "C", "C", "C", "C", "Si", "Si", "Si", "Si", "Si", "Si", "Si", "Si", "C", "C", "C", "C", "C", "C", "C", "C", "Si", "Si", "Si", "Si", "Si", "Si", "Si", "Si", "C", "C", "C", "C", "C", "C", "C", "C", "Si", "Si", "Si", "Si", "Si", "Si", "Si", "Si", "C", "C", "C", "C", "C", "C", "C", "C", "Si", "Si", "Si", "Si", "Si", "Si", "Si", "Si", "C", "C", "C", "C", "C", "C", "C", "C", "Sc", "Sc", "Sc", "Ga", "Ga", "Sc", "Ga", "Ga", "Ga", "Ga", "Ga", "Ga", "Sc", "Ga", "Ga", "Sc", "Sc", "Ga", "Sc", "Sc", "Sc", "Ga", "Ga", "Ga", "Ga", "Ga", "Ga", "Ga", "Ga", "Ga", "Ga", "Ga", "Ga", "Sc", "Sc", "Sc", "Sc", "Sc", "Sc", "Ga", "Ga", "Ga", "Ga", "Ga", "Ga", "Ga", "Ga", "Ga"], "cartesian_positions_angstrom": [[-1.719, 8.718, -15.1], [-3.735, 3.355, -15.095], [0.414, 3.401, -15.041], [0.311, 6.47, -15.061], [-3.688, 6.559, -15.043], [4.529, 6.54, -14.606], [0.197, 8.027, -13.01], [-1.735, 5.83, -12.911], [2.341, 2.968, -12.822], [2.057, 5.875, -12.832], [-5.335, 5.766, -12.857], [4.499, 4.416, -12.686], [-0.667, 3.109, -12.597], [-3.54, 3.495, -12.423], [0.012, 7.137, -10.492], [-3.137, 7.146, -10.478], [1.574, 4.397, -10.41], [3.082, 7.159, -10.381], [-1.522, 4.386, -10.386], [-0.06, 1.804, -10.382], [-4.597, 4.41, -10.33], [4.622, 4.469, -10.328], [-1.554, 6.224, -9.93], [1.536, 6.22, -9.852], [-4.646, 6.223, -9.822], [0.004, 8.867, -9.746], [3.092, 3.541, -9.727], [0.028, 3.565, -9.726], [4.592, 6.246, -9.728], [-3.048, 3.567, -9.666], [-1.545, 6.225, -7.927], [1.539, 6.219, -7.901], [-4.626, 6.222, -7.885], [0.006, 8.871, -7.858], [3.078, 3.546, -7.853], [4.608, 6.229, -7.846], [0.007, 3.556, -7.846], [-3.062, 3.556, -7.814], [-0.007, 5.346, -7.285], [-3.076, 5.35, -7.27], [-1.534, 7.983, -7.261], [-0.001, 10.655, -7.258], [3.066, 5.33, -7.256], [1.544, 7.985, -7.248], [1.54, 2.66, -7.247], [-1.526, 2.669, -7.22], [-3.074, 5.34, -5.355], [-1.536, 7.988, -5.354], [-1.532, 2.666, -5.334], [-0.002, 5.337, -5.362], [1.54, 7.989, -5.347], [0.002, -0.001, -5.351], [1.54, 2.662, -5.347], [3.073, 5.33, -5.351], [-4.615, 6.217, -4.722], [3.079, 3.551, -4.727], [-3.077, 3.558, -4.726], [-1.537, 6.218, -4.724], [0.0, 8.879, -4.726], [4.615, 6.214, -4.722], [0.005, 3.56, -4.724], [1.536, 6.216, -4.723], [-4.615, 6.217, -2.831], [3.077, 3.553, -2.831], [-3.077, 3.553, -2.831], [-1.538, 6.217, -2.831], [0.0, 8.882, -2.831], [4.615, 6.217, -2.831], [0.0, 3.553, -2.831], [1.538, 6.217, -2.831], [0.0, 1.776, -2.204], [1.538, 4.441, -2.204], [-4.615, 4.441, -2.204], [-3.077, 7.105, -2.204], [4.615, 4.441, -2.204], [3.077, 7.105, -2.204], [-1.538, 4.441, -2.204], [0.0, 7.105, -2.204], [0.0, 1.776, -0.317], [1.538, 4.441, -0.317], [-4.615, 4.441, -0.317], [-3.077, 7.105, -0.317], [4.615, 4.441, -0.317], [3.077, 7.105, -0.317], [-1.538, 4.441, -0.317], [0.0, 7.105, -0.317], [-3.077, 5.329, 0.307], [-1.538, 7.993, 0.307], [-1.538, 2.664, 0.307], [0.0, 5.329, 0.307], [1.538, 7.993, 0.307], [0.0, 0.0, 0.307], [1.538, 2.664, 0.307], [3.077, 5.329, 0.307], [-3.077, 5.329, 2.2], [-1.538, 7.993, 2.2], [-1.538, 2.664, 2.2], [0.0, 5.329, 2.2], [1.538, 7.993, 2.2], [0.0, 0.0, 2.2], [1.538, 2.664, 2.2], [3.077, 5.329, 2.2], [0.0, 1.776, 2.831], [1.538, 4.441, 2.831], [-4.615, 4.441, 2.831], [-3.077, 7.105, 2.831], [4.615, 4.441, 2.831], [3.077, 7.105, 2.831], [-1.538, 4.441, 2.831], [0.0, 7.105, 2.831], [0.0, 1.771, 4.725], [1.537, 4.44, 4.72], [-4.613, 4.44, 4.72], [-3.079, 7.104, 4.72], [4.615, 4.441, 4.72], [3.076, 7.099, 4.725], [-1.539, 4.438, 4.715], [0.002, 7.105, 4.72], [-4.614, 6.213, 5.356], [3.075, 3.554, 5.343], [-3.073, 3.549, 5.346], [-1.538, 6.214, 5.336], [0.001, 8.884, 5.343], [4.615, 6.214, 5.363], [-0.004, 3.549, 5.346], [1.536, 6.213, 5.355], [-1.539, 6.209, 7.216], [-3.076, 3.55, 7.231], [-0.002, 3.551, 7.231], [3.072, 3.559, 7.229], [0.004, 8.889, 7.23], [1.536, 6.213, 7.251], [-4.613, 6.212, 7.252], [4.614, 6.2, 7.263], [-1.539, 7.989, 7.81], [1.537, 8.0, 7.845], [1.538, 2.671, 7.844], [-3.062, 5.321, 7.854], [-0.015, 5.322, 7.854], [-1.539, 2.657, 7.873], [3.072, 5.321, 7.888], [-6.15, 5.322, 7.888], [-1.538, 7.964, 9.686], [1.542, 2.675, 9.739], [1.535, 8.003, 9.741], [-1.538, 2.641, 9.762], [-0.037, 5.317, 9.76], [-3.039, 5.316, 9.761], [3.01, 5.344, 9.814], [-6.086, 5.346, 9.816], [-4.555, 6.242, 10.353], [1.481, 6.242, 10.354], [0.005, 3.537, 10.406], [-3.083, 3.536, 10.41], [-0.015, 8.847, 10.415], [3.092, 3.518, 10.416], [-1.538, 6.246, 10.434], [4.615, 6.188, 10.447], [4.618, 4.349, 11.882], [-3.311, 7.001, 12.014], [0.236, 6.993, 12.02], [0.515, 3.988, 12.399], [-3.634, 3.995, 12.4], [-1.57, 2.065, 12.419], [2.497, 5.244, 13.4], [-5.597, 5.261, 13.412], [-1.554, 5.009, 13.444], [-1.547, 7.61, 14.199], [0.587, 2.27, 14.37], [2.454, 7.589, 14.369], [4.6, 5.659, 15.273], [0.433, 8.738, 15.292], [2.619, 3.406, 15.292], [0.442, 5.662, 15.371], [-3.545, 5.669, 15.374], [-1.556, 3.296, 15.404], [2.517, 7.988, 17.299], [0.525, 2.66, 17.303], [-1.553, 7.958, 17.267], [-1.552, 4.897, 17.422], [2.555, 4.917, 17.38], [-5.661, 4.917, 17.385], [4.599, 6.121, 18.23], [-3.606, 6.104, 18.261], [0.501, 6.108, 18.259], [-1.556, 3.11, 19.427], [2.554, 3.129, 19.402], [0.498, 8.464, 19.412], [4.601, 4.334, 20.26], [-3.597, 4.333, 20.281], [0.497, 4.321, 20.268], [0.502, 1.232, 20.359], [-1.55, 6.573, 20.355], [2.539, 6.565, 20.357], [-1.552, 3.602, 22.309], [2.555, 3.567, 22.271], [0.488, 8.925, 22.284], [0.511, 5.804, 22.404], [4.583, 5.838, 22.386], [-3.594, 5.833, 22.406], [0.492, 1.714, 23.217], [-1.526, 7.016, 23.201], [2.533, 7.078, 23.212], [0.466, 4.086, 24.424], [4.573, 3.974, 24.37], [-3.528, 4.141, 24.45]]}, "structure_relaxed_in_r2scan": {"lattice_angstrom": [[6.153, 5.329, 0.0], [-6.153, 5.329, 0.0], [0.072, 4.046, 40.397]], "species": ["Sc", "Sc", "Sc", "Ga", "Ga", "Ga", "Ga", "Sc", "Ga", "Sc", "Sc", "Ga", "Ga", "Ga", "Si", "Si", "Si", "Si", "Si", "Si", "Si", "Si", "C", "C", "C", "C", "C", "C", "C", "C", "Si", "Si", "Si", "Si", "Si", "Si", "Si", "Si", "C", "C", "C", "C", "C", "C", "C", "C", "Si", "Si", "Si", "Si", "Si", "Si", "Si", "Si", "C", "C", "C", "C", "C", "C", "C", "C", "Si", "Si", "Si", "Si", "Si", "Si", "Si", "Si", "C", "C", "C", "C", "C", "C", "C", "C", "Si", "Si", "Si", "Si", "Si", "Si", "Si", "Si", "C", "C", "C", "C", "C", "C", "C", "C", "Si", "Si", "Si", "Si", "Si", "Si", "Si", "Si", "C", "C", "C", "C", "C", "C", "C", "C", "Si", "Si", "Si", "Si", "Si", "Si", "Si", "Si", "C", "C", "C", "C", "C", "C", "C", "C", "Si", "Si", "Si", "Si", "Si", "Si", "Si", "Si", "C", "C", "C", "C", "C", "C", "C", "C", "Si", "Si", "Si", "Si", "Si", "Si", "Si", "Si", "C", "C", "C", "C", "C", "C", "C", "C", "Sc", "Sc", "Sc", "Ga", "Ga", "Sc", "Ga", "Ga", "Ga", "Ga", "Ga", "Ga", "Sc", "Ga", "Ga", "Sc", "Sc", "Ga", "Sc", "Sc", "Sc", "Ga", "Ga", "Ga", "Ga", "Ga", "Ga", "Ga", "Ga", "Ga", "Ga", "Ga", "Ga", "Sc", "Sc", "Sc", "Sc", "Sc", "Sc", "Ga", "Ga", "Ga", "Ga", "Ga", "Ga", "Ga", "Ga", "Ga"], "cartesian_positions_angstrom": [[-1.657, 8.712, -15.136], [-3.65, 3.33, -15.141], [0.431, 3.372, -15.107], [0.35, 6.457, -15.074], [-3.623, 6.511, -15.059], [4.563, 6.48, -14.665], [0.208, 7.996, -12.996], [-1.7, 5.792, -12.927], [2.402, 2.9, -12.891], [2.082, 5.851, -12.868], [-5.313, 5.788, -12.923], [4.525, 4.385, -12.682], [-0.586, 3.111, -12.636], [-3.531, 3.492, -12.465], [0.013, 7.136, -10.471], [-3.136, 7.153, -10.471], [1.558, 4.428, -10.435], [3.074, 7.138, -10.396], [-1.523, 4.393, -10.399], [-0.056, 1.802, -10.405], [-4.6, 4.43, -10.362], [4.615, 4.466, -10.333], [-1.558, 6.228, -9.904], [1.524, 6.23, -9.799], [-4.639, 6.232, -9.801], [0.006, 8.879, -9.743], [3.078, 3.553, -9.729], [0.021, 3.562, -9.727], [4.593, 6.24, -9.729], [-3.058, 3.563, -9.686], [-1.549, 6.223, -7.918], [1.535, 6.222, -7.887], [-4.631, 6.224, -7.882], [0.004, 8.873, -7.863], [3.07, 3.548, -7.86], [4.605, 6.23, -7.853], [0.006, 3.556, -7.856], [-3.069, 3.554, -7.83], [-0.011, 5.342, -7.27], [-3.081, 5.345, -7.264], [-1.54, 7.986, -7.258], [-0.006, 10.657, -7.25], [3.066, 5.33, -7.247], [1.541, 7.991, -7.236], [1.535, 2.662, -7.237], [-1.532, 2.671, -7.222], [-3.077, 5.338, -5.356], [-1.539, 7.989, -5.355], [-1.536, 2.666, -5.338], [-0.006, 5.337, -5.359], [1.537, 7.992, -5.346], [-0.002, 0.0, -5.351], [1.536, 2.663, -5.346], [3.07, 5.33, -5.35], [-4.617, 6.217, -4.721], [3.077, 3.552, -4.724], [-3.078, 3.558, -4.723], [-1.54, 6.218, -4.722], [-0.002, 8.881, -4.723], [4.612, 6.216, -4.72], [0.001, 3.56, -4.721], [1.534, 6.217, -4.72], [-4.615, 6.217, -2.831], [3.077, 3.553, -2.831], [-3.077, 3.553, -2.831], [-1.538, 6.217, -2.831], [0.0, 8.882, -2.831], [4.615, 6.217, -2.831], [0.0, 3.553, -2.831], [1.538, 6.217, -2.831], [0.0, 1.776, -2.204], [1.538, 4.441, -2.204], [-4.615, 4.441, -2.204], [-3.077, 7.105, -2.204], [4.615, 4.441, -2.204], [3.077, 7.105, -2.204], [-1.538, 4.441, -2.204], [0.0, 7.105, -2.204], [0.0, 1.776, -0.317], [1.538, 4.441, -0.317], [-4.615, 4.441, -0.317], [-3.077, 7.105, -0.317], [4.615, 4.441, -0.317], [3.077, 7.105, -0.317], [-1.538, 4.441, -0.317], [0.0, 7.105, -0.317], [-3.077, 5.329, 0.307], [-1.538, 7.993, 0.307], [-1.538, 2.664, 0.307], [0.0, 5.329, 0.307], [1.538, 7.993, 0.307], [0.0, 0.0, 0.307], [1.538, 2.664, 0.307], [3.077, 5.329, 0.307], [-3.077, 5.329, 2.2], [-1.538, 7.993, 2.2], [-1.538, 2.664, 2.2], [0.0, 5.329, 2.2], [1.538, 7.993, 2.2], [0.0, 0.0, 2.2], [1.538, 2.664, 2.2], [3.077, 5.329, 2.2], [0.0, 1.776, 2.831], [1.538, 4.441, 2.831], [-4.615, 4.441, 2.831], [-3.077, 7.105, 2.831], [4.615, 4.441, 2.831], [3.077, 7.105, 2.831], [-1.538, 4.441, 2.831], [0.0, 7.105, 2.831], [-0.001, 1.772, 4.723], [1.536, 4.44, 4.718], [-4.613, 4.44, 4.718], [-3.079, 7.104, 4.718], [4.614, 4.44, 4.719], [3.077, 7.1, 4.723], [-1.539, 4.438, 4.714], [0.002, 7.105, 4.718], [-4.615, 6.213, 5.351], [3.074, 3.554, 5.338], [-3.073, 3.549, 5.342], [-1.539, 6.214, 5.331], [0.002, 8.883, 5.338], [4.615, 6.213, 5.358], [-0.004, 3.55, 5.342], [1.538, 6.214, 5.351], [-1.539, 6.207, 7.212], [-3.074, 3.552, 7.228], [-0.004, 3.552, 7.228], [3.072, 3.557, 7.224], [0.004, 8.886, 7.224], [1.535, 6.213, 7.246], [-4.613, 6.212, 7.246], [4.614, 6.202, 7.255], [-1.539, 7.989, 7.805], [1.539, 8.0, 7.84], [1.536, 2.671, 7.839], [-3.063, 5.322, 7.851], [-0.015, 5.323, 7.851], [-1.539, 2.657, 7.869], [3.073, 5.32, 7.879], [-6.151, 5.32, 7.879], [-1.539, 7.96, 9.675], [1.53, 2.667, 9.732], [1.545, 7.996, 9.732], [-1.539, 2.651, 9.758], [-0.035, 5.31, 9.754], [-3.043, 5.31, 9.754], [3.012, 5.34, 9.791], [-6.09, 5.34, 9.792], [-4.563, 6.232, 10.345], [1.484, 6.231, 10.345], [0.007, 3.538, 10.408], [-3.086, 3.538, 10.409], [-0.018, 8.839, 10.396], [3.093, 3.51, 10.396], [-1.539, 6.249, 10.426], [4.614, 6.185, 10.44], [4.614, 4.368, 11.832], [-3.316, 7.005, 11.994], [0.233, 7.002, 11.992], [0.545, 3.988, 12.429], [-3.637, 3.993, 12.428], [-1.548, 2.094, 12.416], [2.517, 5.232, 13.44], [-5.607, 5.236, 13.445], [-1.545, 5.017, 13.449], [-1.543, 7.616, 14.209], [0.595, 2.252, 14.377], [2.463, 7.58, 14.372], [4.607, 5.662, 15.329], [0.45, 8.731, 15.343], [2.613, 3.398, 15.34], [0.433, 5.661, 15.406], [-3.522, 5.66, 15.408], [-1.549, 3.301, 15.41], [2.532, 7.994, 17.315], [0.531, 2.668, 17.324], [-1.547, 7.958, 17.28], [-1.543, 4.936, 17.43], [2.554, 4.922, 17.415], [-5.652, 4.918, 17.424], [4.603, 6.114, 18.241], [-3.6, 6.112, 18.293], [0.51, 6.123, 18.292], [-1.552, 3.121, 19.462], [2.555, 3.114, 19.463], [0.498, 8.451, 19.467], [4.598, 4.325, 20.28], [-3.597, 4.331, 20.323], [0.5, 4.32, 20.304], [0.494, 1.243, 20.42], [-1.548, 6.573, 20.407], [2.556, 6.583, 20.42], [-1.556, 3.633, 22.345], [2.556, 3.628, 22.315], [0.5, 8.963, 22.307], [0.509, 5.825, 22.449], [4.594, 5.882, 22.409], [-3.603, 5.853, 22.456], [0.493, 1.759, 23.261], [-1.532, 7.066, 23.199], [2.538, 7.101, 23.249], [0.487, 4.105, 24.506], [4.585, 4.027, 24.4], [-3.567, 4.147, 24.528]]}}, {"contact_face": "(101)", "contact_strains_percent": [2.4, -4.1], "area_angstrom2": 57.4, "formula": "C63Ga24Sc17Si63", "electron_barrier_eV": 1.17, "hole_barrier_eV": 1.74, "interface_energy_J_per_m2": 1.53, "rough_electron_barrier_at_the_opposite_face_eV": 0.9, "k_mesh": [6, 4, 1], "largest_force_eV_per_angstrom": 0.038, "relaxation_settled": true, "thickest_mixed_layer_angstrom": 0.0, "contact_atoms": 41, "contact_atoms_over_3.6_angstrom_from_the_semiconductors": 26, "structure_from_the_learned_potential": {"lattice_angstrom": [[4.615, 2.664, 0.0], [-7.692, 7.993, 0.0], [0.694, -3.499, 35.853]], "species": ["Ga", "Ga", "Ga", "Ga", "Ga", "Ga", "Ga", "Ga", "Sc", "Sc", "Sc", "Sc", "Si", "Si", "Si", "Si", "Si", "Si", "Si", "C", "C", "C", "C", "C", "C", "C", "Si", "Si", "Si", "Si", "Si", "Si", "Si", "C", "C", "C", "C", "C", "C", "C", "Si", "Si", "Si", "Si", "Si", "Si", "Si", "C", "C", "C", "C", "C", "C", "C", "Si", "Si", "Si", "Si", "Si", "Si", "Si", "C", "C", "C", "C", "C", "C", "C", "Si", "Si", "Si", "Si", "Si", "Si", "Si", "C", "C", "C", "C", "C", "C", "C", "Si", "Si", "Si", "Si", "Si", "Si", "Si", "C", "C", "C", "C", "C", "C", "C", "Si", "Si", "Si", "Si", "Si", "Si", "Si", "C", "C", "C", "C", "C", "C", "C", "Si", "Si", "Si", "Si", "Si", "Si", "Si", "C", "C", "C", "C", "C", "C", "C", "Si", "Si", "Si", "Si", "Si", "Si", "Si", "C", "C", "C", "C", "C", "C", "C", "Sc", "Sc", "Sc", "Sc", "Sc", "Ga", "Ga", "Ga", "Ga", "Ga", "Ga", "Ga", "Ga", "Sc", "Sc", "Sc", "Sc", "Ga", "Ga", "Ga", "Ga", "Ga", "Ga", "Ga", "Ga", "Sc", "Sc", "Sc", "Sc"], "cartesian_positions_angstrom": [[-1.046, 4.743, -14.827], [-3.533, 5.932, -14.767], [2.414, 3.064, -14.744], [-7.079, 7.501, -14.729], [-1.956, 2.748, -13.442], [-3.251, 8.289, -13.212], [0.558, 6.632, -13.136], [1.951, 1.167, -12.803], [-5.185, 6.392, -12.628], [0.444, 3.638, -12.585], [-1.91, 5.974, -12.504], [3.864, 3.158, -12.421], [0.006, 7.091, -10.492], [-1.494, 4.392, -10.434], [-3.15, 7.145, -10.416], [1.644, 4.453, -10.383], [-6.284, 7.168, -10.336], [-4.647, 9.722, -10.307], [0.087, 1.809, -10.311], [-1.56, 6.213, -9.876], [-4.689, 6.221, -9.85], [-3.059, 3.561, -9.808], [0.065, 3.581, -9.773], [3.148, 3.543, -9.758], [-3.122, 8.861, -9.692], [1.542, 0.896, -9.636], [-1.548, 6.221, -7.929], [-4.641, 6.218, -7.902], [-3.074, 3.561, -7.902], [0.023, 3.568, -7.869], [3.103, 3.55, -7.851], [-3.092, 8.871, -7.821], [-6.15, 8.883, -7.787], [-3.085, 5.338, -7.299], [-0.005, 5.346, -7.285], [-1.528, 2.676, -7.275], [-1.539, 7.981, -7.266], [1.551, 2.682, -7.232], [-4.619, 7.972, -7.223], [-3.076, 10.649, -7.211], [-4.613, 7.982, -5.333], [-3.077, 5.332, -5.373], [-1.534, 7.986, -5.356], [-1.536, 2.671, -5.36], [-0.002, 5.336, -5.367], [-0.002, -0.001, -5.326], [1.543, 2.674, -5.336], [1.542, 0.89, -4.717], [-4.613, 6.208, -4.723], [-3.072, 8.875, -4.719], [-3.077, 3.556, -4.738], [-1.541, 6.214, -4.732], [3.079, 3.562, -4.716], [-0.001, 3.561, -4.728], [1.538, 0.888, -2.831], [-4.615, 6.217, -2.831], [-3.077, 8.882, -2.831], [-3.077, 3.553, -2.831], [-1.538, 6.217, -2.831], [3.077, 3.553, -2.831], [0.0, 3.553, -2.831], [0.0, 1.776, -2.204], [-6.153, 7.105, -2.204], [-4.615, 9.77, -2.204], [0.0, 7.105, -2.204], [-3.077, 7.105, -2.204], [1.538, 4.441, -2.204], [-1.538, 4.441, -2.204], [0.0, 1.776, -0.317], [-6.153, 7.105, -0.317], [-4.615, 9.77, -0.317], [0.0, 7.105, -0.317], [-3.077, 7.105, -0.317], [1.538, 4.441, -0.317], [-1.538, 4.441, -0.317], [-4.615, 7.993, 0.307], [-3.077, 5.329, 0.307], [-1.538, 7.993, 0.307], [-1.538, 2.664, 0.307], [0.0, 5.329, 0.307], [0.0, 0.0, 0.307], [1.538, 2.664, 0.307], [-4.615, 7.993, 2.2], [-3.077, 5.329, 2.2], [-1.538, 7.993, 2.2], [-1.538, 2.664, 2.2], [0.0, 5.329, 2.2], [0.0, 0.0, 2.2], [1.538, 2.664, 2.2], [0.0, 1.776, 2.831], [-6.153, 7.105, 2.831], [-4.615, 9.77, 2.831], [0.0, 7.105, 2.831], [-3.077, 7.105, 2.831], [1.538, 4.441, 2.831], [-1.538, 4.441, 2.831], [-0.001, 1.774, 4.719], [-6.15, 7.104, 4.718], [-4.616, 9.764, 4.716], [-0.001, 7.103, 4.718], [-3.072, 7.104, 4.719], [1.536, 4.439, 4.718], [-1.54, 4.439, 4.721], [1.537, 0.884, 5.352], [-4.609, 6.216, 5.348], [-3.073, 8.882, 5.349], [-3.083, 3.553, 5.349], [-1.538, 6.215, 5.356], [3.075, 3.544, 5.34], [-0.002, 3.551, 5.348], [3.064, 3.537, 7.219], [-4.594, 6.216, 7.229], [-3.068, 8.89, 7.229], [-3.093, 3.547, 7.236], [1.534, 0.886, 7.238], [-0.008, 3.55, 7.236], [-1.529, 6.209, 7.244], [-1.558, 2.647, 7.814], [-1.524, 8.006, 7.841], [-4.601, 7.989, 7.85], [1.53, 2.655, 7.854], [-0.007, 0.0, 7.873], [-3.068, 5.328, 7.88], [-0.004, 5.322, 7.886], [-1.602, 2.621, 9.683], [-1.473, 7.983, 9.713], [-4.579, 8.037, 9.726], [1.468, 2.67, 9.759], [-0.058, 0.063, 9.772], [-3.0, 5.296, 9.79], [-0.016, 5.261, 9.82], [-0.086, 3.475, 10.378], [-6.127, 8.884, 10.406], [-3.061, 8.895, 10.426], [-1.496, 6.27, 10.425], [-3.068, 3.521, 10.433], [3.005, 3.55, 10.437], [-4.56, 6.22, 10.463], [-6.21, 7.152, 11.812], [-3.008, 7.124, 12.012], [0.243, 6.887, 12.155], [-1.206, 2.798, 12.262], [2.536, 2.146, 12.306], [1.027, 4.486, 13.492], [-1.532, 5.397, 13.675], [0.147, 0.617, 13.74], [-5.013, 7.659, 14.029], [-1.267, 7.867, 14.449], [-2.488, 3.593, 14.968], [-3.473, 9.202, 14.985], [0.186, 2.727, 14.996], [-3.39, 6.249, 15.921], [2.751, 3.6, 15.975], [-0.167, 5.585, 16.389], [-6.242, 8.332, 16.489], [-2.255, 3.976, 17.456], [-3.729, 9.262, 17.466], [0.241, 2.904, 17.465], [-1.242, 8.166, 17.155], [-4.544, 7.206, 18.606], [1.684, 4.588, 18.643], [-2.017, 6.259, 18.606], [-0.476, 0.834, 18.587], [-4.09, 4.57, 19.616], [2.045, 1.836, 19.558], [-0.72, 4.05, 20.198], [-2.421, 9.286, 20.131]]}, "structure_relaxed_in_r2scan": {"lattice_angstrom": [[4.615, 2.664, 0.0], [-7.692, 7.993, 0.0], [0.633, -3.46, 35.851]], "species": ["Ga", "Ga", "Ga", "Ga", "Ga", "Ga", "Ga", "Ga", "Sc", "Sc", "Sc", "Sc", "Si", "Si", "Si", "Si", "Si", "Si", "Si", "C", "C", "C", "C", "C", "C", "C", "Si", "Si", "Si", "Si", "Si", "Si", "Si", "C", "C", "C", "C", "C", "C", "C", "Si", "Si", "Si", "Si", "Si", "Si", "Si", "C", "C", "C", "C", "C", "C", "C", "Si", "Si", "Si", "Si", "Si", "Si", "Si", "C", "C", "C", "C", "C", "C", "C", "Si", "Si", "Si", "Si", "Si", "Si", "Si", "C", "C", "C", "C", "C", "C", "C", "Si", "Si", "Si", "Si", "Si", "Si", "Si", "C", "C", "C", "C", "C", "C", "C", "Si", "Si", "Si", "Si", "Si", "Si", "Si", "C", "C", "C", "C", "C", "C", "C", "Si", "Si", "Si", "Si", "Si", "Si", "Si", "C", "C", "C", "C", "C", "C", "C", "Si", "Si", "Si", "Si", "Si", "Si", "Si", "C", "C", "C", "C", "C", "C", "C", "Sc", "Sc", "Sc", "Sc", "Sc", "Ga", "Ga", "Ga", "Ga", "Ga", "Ga", "Ga", "Ga", "Sc", "Sc", "Sc", "Sc", "Ga", "Ga", "Ga", "Ga", "Ga", "Ga", "Ga", "Ga", "Sc", "Sc", "Sc", "Sc"], "cartesian_positions_angstrom": [[-1.028, 4.737, -14.83], [-3.501, 5.891, -14.772], [2.484, 3.134, -14.776], [-7.09, 7.507, -14.748], [-1.932, 2.749, -13.454], [-3.184, 8.235, -13.304], [0.505, 6.56, -13.313], [2.011, 1.177, -13.077], [-5.182, 6.402, -12.659], [0.468, 3.626, -12.627], [-1.911, 5.966, -12.46], [3.912, 3.16, -12.4], [0.012, 7.11, -10.506], [-1.468, 4.386, -10.416], [-3.156, 7.141, -10.41], [1.643, 4.458, -10.404], [-6.279, 7.154, -10.368], [-4.652, 9.719, -10.328], [0.094, 1.827, -10.316], [-1.556, 6.213, -9.866], [-4.684, 6.222, -9.814], [-3.052, 3.568, -9.81], [0.074, 3.585, -9.736], [3.148, 3.551, -9.757], [-3.123, 8.86, -9.693], [1.542, 0.892, -9.648], [-1.549, 6.219, -7.933], [-4.642, 6.212, -7.899], [-3.073, 3.561, -7.909], [0.024, 3.568, -7.856], [3.104, 3.549, -7.86], [-3.093, 8.867, -7.829], [-6.148, 8.88, -7.801], [-3.083, 5.336, -7.288], [-0.002, 5.348, -7.273], [-1.53, 2.673, -7.265], [-1.544, 7.978, -7.256], [1.553, 2.678, -7.224], [-4.621, 7.972, -7.217], [-3.074, 10.649, -7.212], [-4.617, 7.982, -5.336], [-3.078, 5.332, -5.373], [-1.538, 7.985, -5.357], [-1.536, 2.668, -5.359], [-0.002, 5.339, -5.366], [-0.002, -0.004, -5.332], [1.543, 2.672, -5.339], [1.539, 0.89, -4.712], [-4.616, 6.208, -4.719], [-3.076, 8.875, -4.714], [-3.076, 3.556, -4.733], [-1.541, 6.214, -4.727], [3.079, 3.559, -4.712], [-0.0, 3.56, -4.725], [1.538, 0.888, -2.831], [-4.615, 6.217, -2.831], [-3.077, 8.882, -2.831], [-3.077, 3.553, -2.831], [-1.538, 6.217, -2.831], [3.077, 3.553, -2.831], [0.0, 3.553, -2.831], [0.0, 1.776, -2.204], [-6.153, 7.105, -2.204], [-4.615, 9.77, -2.204], [0.0, 7.105, -2.204], [-3.077, 7.105, -2.204], [1.538, 4.441, -2.204], [-1.538, 4.441, -2.204], [0.0, 1.776, -0.317], [-6.153, 7.105, -0.317], [-4.615, 9.77, -0.317], [0.0, 7.105, -0.317], [-3.077, 7.105, -0.317], [1.538, 4.441, -0.317], [-1.538, 4.441, -0.317], [-4.615, 7.993, 0.307], [-3.077, 5.329, 0.307], [-1.538, 7.993, 0.307], [-1.538, 2.664, 0.307], [0.0, 5.329, 0.307], [0.0, 0.0, 0.307], [1.538, 2.664, 0.307], [-4.615, 7.993, 2.2], [-3.077, 5.329, 2.2], [-1.538, 7.993, 2.2], [-1.538, 2.664, 2.2], [0.0, 5.329, 2.2], [0.0, 0.0, 2.2], [1.538, 2.664, 2.2], [0.0, 1.776, 2.831], [-6.153, 7.105, 2.831], [-4.615, 9.77, 2.831], [0.0, 7.105, 2.831], [-3.077, 7.105, 2.831], [1.538, 4.441, 2.831], [-1.538, 4.441, 2.831], [0.0, 1.776, 4.72], [-6.151, 7.104, 4.721], [-4.616, 9.766, 4.718], [-0.0, 7.105, 4.719], [-3.073, 7.105, 4.722], [1.537, 4.441, 4.719], [-1.54, 4.441, 4.722], [1.538, 0.883, 5.349], [-4.609, 6.217, 5.346], [-3.075, 8.882, 5.349], [-3.082, 3.555, 5.345], [-1.536, 6.217, 5.354], [3.078, 3.546, 5.336], [-0.001, 3.554, 5.342], [3.065, 3.544, 7.219], [-4.597, 6.221, 7.234], [-3.07, 8.891, 7.238], [-3.091, 3.55, 7.237], [1.534, 0.89, 7.242], [-0.007, 3.551, 7.232], [-1.53, 6.214, 7.249], [-1.557, 2.652, 7.812], [-1.523, 8.011, 7.848], [-4.603, 7.99, 7.857], [1.532, 2.661, 7.845], [-0.007, 0.003, 7.871], [-3.071, 5.332, 7.877], [-0.003, 5.323, 7.877], [-1.59, 2.63, 9.684], [-1.484, 7.985, 9.727], [-4.59, 8.042, 9.741], [1.471, 2.679, 9.747], [-0.07, 0.068, 9.776], [-3.01, 5.304, 9.787], [-0.009, 5.26, 9.807], [-0.076, 3.482, 10.371], [-6.139, 8.888, 10.397], [-3.06, 8.891, 10.421], [-1.509, 6.266, 10.413], [-3.066, 3.532, 10.423], [3.003, 3.56, 10.432], [-4.572, 6.224, 10.478], [-6.244, 7.165, 11.815], [-3.036, 7.139, 12.043], [0.162, 6.859, 12.114], [-1.297, 2.831, 12.271], [2.363, 2.221, 12.348], [0.973, 4.559, 13.57], [-1.567, 5.435, 13.709], [0.092, 0.689, 13.731], [-5.08, 7.757, 14.054], [-1.242, 7.906, 14.438], [-2.464, 3.634, 15.019], [-3.46, 9.248, 14.965], [0.092, 2.773, 15.013], [-3.41, 6.315, 15.909], [2.693, 3.602, 15.957], [-0.186, 5.644, 16.396], [-6.275, 8.425, 16.525], [-2.291, 4.072, 17.491], [-3.756, 9.342, 17.446], [0.227, 2.964, 17.479], [-1.289, 8.246, 17.139], [-4.551, 7.287, 18.597], [1.656, 4.675, 18.637], [-2.003, 6.338, 18.612], [-0.498, 0.907, 18.586], [-4.097, 4.645, 19.696], [2.014, 1.9, 19.602], [-0.763, 4.093, 20.17], [-2.409, 9.356, 20.073]]}}, {"contact_face": "(112)", "contact_strains_percent": [4.9, -4.1], "area_angstrom2": 41.0, "formula": "C45Ga17Sc11Si45", "electron_barrier_eV": 1.0, "hole_barrier_eV": 1.91, "interface_energy_J_per_m2": 1.52, "rough_electron_barrier_at_the_opposite_face_eV": 0.7, "k_mesh": [6, 4, 1], "largest_force_eV_per_angstrom": 0.098, "relaxation_settled": true, "thickest_mixed_layer_angstrom": 0.0, "contact_atoms": 28, "contact_atoms_over_3.6_angstrom_from_the_semiconductors": 18, "structure_from_the_learned_potential": {"lattice_angstrom": [[4.615, 2.664, 0.0], [-6.153, 5.329, 0.0], [-0.286, -1.214, 35.271]], "species": ["Ga", "Sc", "Ga", "Ga", "Sc", "Ga", "Ga", "Sc", "Si", "Si", "Si", "Si", "Si", "C", "C", "C", "C", "C", "Si", "Si", "Si", "Si", "Si", "C", "C", "C", "C", "C", "Si", "Si", "Si", "Si", "Si", "C", "C", "C", "C", "C", "Si", "Si", "Si", "Si", "Si", "C", "C", "C", "C", "C", "Si", "Si", "Si", "Si", "Si", "C", "C", "C", "C", "C", "Si", "Si", "Si", "Si", "Si", "C", "C", "C", "C", "C", "Si", "Si", "Si", "Si", "Si", "C", "C", "C", "C", "C", "Si", "Si", "Si", "Si", "Si", "C", "C", "C", "C", "C", "Si", "Si", "Si", "Si", "Si", "C", "C", "C", "C", "C", "Sc", "Sc", "Ga", "Sc", "Ga", "Ga", "Ga", "Sc", "Sc", "Ga", "Ga", "Ga", "Ga", "Sc", "Sc", "Ga", "Ga", "Ga", "Ga", "Sc"], "cartesian_positions_angstrom": [[2.027, 3.252, -14.861], [0.554, 5.894, -14.801], [4.419, 2.515, -14.62], [-2.025, 4.092, -12.935], [-4.34, 6.189, -12.731], [0.47, 3.402, -12.703], [-1.361, 6.608, -12.483], [3.168, 3.849, -12.448], [-3.023, 7.11, -10.392], [1.474, 4.449, -10.396], [0.063, 1.823, -10.386], [-1.565, 4.411, -10.391], [-4.646, 4.417, -10.37], [3.086, 3.581, -9.836], [-4.58, 6.215, -9.812], [-3.111, 3.545, -9.767], [-1.542, 6.184, -9.721], [-0.02, 3.567, -9.719], [3.079, 3.567, -7.895], [-4.602, 6.217, -7.878], [-3.085, 3.55, -7.858], [-1.538, 6.207, -7.842], [-0.007, 3.561, -7.842], [0.001, 0.009, -7.278], [1.548, 2.666, -7.274], [-1.544, 2.664, -7.254], [-3.081, 5.324, -7.247], [-0.0, 5.331, -7.23], [-3.078, 5.328, -5.345], [-1.54, 2.662, -5.348], [0.002, 5.33, -5.337], [0.001, 0.006, -5.358], [1.545, 2.664, -5.357], [1.538, 0.889, -4.727], [-3.074, 3.553, -4.719], [-1.54, 6.221, -4.726], [3.078, 3.552, -4.727], [0.003, 3.549, -4.727], [1.538, 0.888, -2.831], [-3.077, 3.553, -2.831], [-1.538, 6.217, -2.831], [3.077, 3.553, -2.831], [0.0, 3.553, -2.831], [0.0, 1.776, -2.204], [-4.615, 4.441, -2.204], [-3.077, 7.105, -2.204], [1.538, 4.441, -2.204], [-1.538, 4.441, -2.204], [0.0, 1.776, -0.317], [-4.615, 4.441, -0.317], [-3.077, 7.105, -0.317], [1.538, 4.441, -0.317], [-1.538, 4.441, -0.317], [-3.077, 5.329, 0.307], [-1.538, 2.664, 0.307], [0.0, 5.329, 0.307], [0.0, 0.0, 0.307], [1.538, 2.664, 0.307], [-3.077, 5.329, 2.2], [-1.538, 2.664, 2.2], [0.0, 5.329, 2.2], [0.0, 0.0, 2.2], [1.538, 2.664, 2.2], [0.0, 1.776, 2.831], [-4.615, 4.441, 2.831], [-3.077, 7.105, 2.831], [1.538, 4.441, 2.831], [-1.538, 4.441, 2.831], [0.002, 1.774, 4.718], [-4.617, 4.439, 4.72], [-3.077, 7.101, 4.719], [1.539, 4.442, 4.715], [-1.54, 4.437, 4.716], [1.54, 0.885, 5.354], [-3.079, 3.553, 5.351], [-1.539, 6.209, 5.35], [3.075, 3.552, 5.341], [0.002, 3.553, 5.343], [0.005, 3.557, 7.22], [3.075, 3.553, 7.219], [-1.543, 6.202, 7.236], [-3.077, 3.558, 7.236], [-4.615, 6.206, 7.242], [-1.553, 7.98, 7.835], [-1.53, 2.671, 7.832], [1.533, 2.668, 7.851], [0.009, 5.322, 7.873], [-3.075, 5.322, 7.892], [-1.528, 2.698, 9.709], [-1.575, 7.959, 9.715], [1.578, 2.635, 9.739], [0.008, 5.347, 9.767], [-3.129, 5.321, 9.82], [1.48, 0.869, 10.339], [3.078, 3.58, 10.376], [-1.537, 6.188, 10.408], [-3.048, 3.538, 10.451], [-0.005, 3.557, 10.469], [0.013, 1.667, 11.939], [1.549, 4.363, 11.941], [-1.014, 6.976, 12.292], [-1.772, 4.417, 12.3], [2.472, 1.899, 13.106], [0.606, 5.91, 14.103], [-1.55, 2.311, 14.257], [-1.54, 7.78, 14.737], [1.028, 2.982, 15.26], [-3.491, 5.756, 15.173], [-1.197, 4.887, 15.554], [-1.295, 1.492, 16.732], [-5.112, 5.971, 17.184], [-3.573, 3.34, 17.079], [-2.391, 6.504, 17.827], [-0.841, 3.924, 17.836], [1.496, 3.152, 18.166], [-4.711, 4.895, 19.396], [-2.414, 4.038, 19.852], [-0.962, 1.506, 19.834]]}, "structure_relaxed_in_r2scan": {"lattice_angstrom": [[4.615, 2.664, 0.0], [-6.153, 5.329, 0.0], [-0.301, -1.217, 35.272]], "species": ["Ga", "Sc", "Ga", "Ga", "Sc", "Ga", "Ga", "Sc", "Si", "Si", "Si", "Si", "Si", "C", "C", "C", "C", "C", "Si", "Si", "Si", "Si", "Si", "C", "C", "C", "C", "C", "Si", "Si", "Si", "Si", "Si", "C", "C", "C", "C", "C", "Si", "Si", "Si", "Si", "Si", "C", "C", "C", "C", "C", "Si", "Si", "Si", "Si", "Si", "C", "C", "C", "C", "C", "Si", "Si", "Si", "Si", "Si", "C", "C", "C", "C", "C", "Si", "Si", "Si", "Si", "Si", "C", "C", "C", "C", "C", "Si", "Si", "Si", "Si", "Si", "C", "C", "C", "C", "C", "Si", "Si", "Si", "Si", "Si", "C", "C", "C", "C", "C", "Sc", "Sc", "Ga", "Sc", "Ga", "Ga", "Ga", "Sc", "Sc", "Ga", "Ga", "Ga", "Ga", "Sc", "Sc", "Ga", "Ga", "Ga", "Ga", "Sc"], "cartesian_positions_angstrom": [[2.026, 3.269, -14.857], [0.549, 5.929, -14.827], [4.4, 2.537, -14.62], [-1.934, 4.166, -12.934], [-4.333, 6.209, -12.786], [0.509, 3.385, -12.756], [-1.366, 6.683, -12.503], [3.181, 3.876, -12.417], [-3.024, 7.108, -10.405], [1.461, 4.448, -10.416], [0.085, 1.812, -10.38], [-1.569, 4.39, -10.406], [-4.652, 4.423, -10.388], [3.088, 3.583, -9.841], [-4.573, 6.212, -9.776], [-3.118, 3.545, -9.765], [-1.544, 6.175, -9.718], [-0.015, 3.556, -9.711], [3.079, 3.566, -7.91], [-4.598, 6.215, -7.871], [-3.094, 3.549, -7.865], [-1.54, 6.202, -7.847], [-0.005, 3.558, -7.845], [-0.0, 0.006, -7.272], [1.548, 2.666, -7.264], [-1.547, 2.662, -7.253], [-3.079, 5.321, -7.233], [-0.003, 5.328, -7.223], [-3.079, 5.325, -5.343], [-1.542, 2.66, -5.352], [-0.0, 5.328, -5.339], [-0.002, 0.004, -5.36], [1.544, 2.664, -5.358], [1.536, 0.888, -4.724], [-3.075, 3.551, -4.716], [-1.54, 6.22, -4.722], [3.077, 3.551, -4.724], [0.001, 3.548, -4.724], [1.538, 0.888, -2.831], [-3.077, 3.553, -2.831], [-1.538, 6.217, -2.831], [3.077, 3.553, -2.831], [0.0, 3.553, -2.831], [0.0, 1.776, -2.204], [-4.615, 4.441, -2.204], [-3.077, 7.105, -2.204], [1.538, 4.441, -2.204], [-1.538, 4.441, -2.204], [0.0, 1.776, -0.317], [-4.615, 4.441, -0.317], [-3.077, 7.105, -0.317], [1.538, 4.441, -0.317], [-1.538, 4.441, -0.317], [-3.077, 5.329, 0.307], [-1.538, 2.664, 0.307], [0.0, 5.329, 0.307], [0.0, 0.0, 0.307], [1.538, 2.664, 0.307], [-3.077, 5.329, 2.2], [-1.538, 2.664, 2.2], [0.0, 5.329, 2.2], [0.0, 0.0, 2.2], [1.538, 2.664, 2.2], [0.0, 1.776, 2.831], [-4.615, 4.441, 2.831], [-3.077, 7.105, 2.831], [1.538, 4.441, 2.831], [-1.538, 4.441, 2.831], [0.003, 1.776, 4.72], [-4.615, 4.441, 4.722], [-3.075, 7.103, 4.721], [1.539, 4.443, 4.716], [-1.539, 4.44, 4.718], [1.54, 0.888, 5.353], [-3.078, 3.554, 5.349], [-1.537, 6.212, 5.348], [3.076, 3.554, 5.34], [0.003, 3.555, 5.34], [0.007, 3.561, 7.224], [3.077, 3.555, 7.224], [-1.542, 6.205, 7.238], [-3.074, 3.56, 7.24], [-4.613, 6.211, 7.247], [-1.551, 7.983, 7.837], [-1.525, 2.674, 7.836], [1.535, 2.675, 7.851], [0.009, 5.325, 7.871], [-3.073, 5.325, 7.887], [-1.529, 2.695, 9.718], [-1.556, 7.958, 9.72], [1.576, 2.633, 9.74], [0.007, 5.343, 9.77], [-3.12, 5.32, 9.81], [1.493, 0.876, 10.335], [3.081, 3.58, 10.37], [-1.531, 6.191, 10.409], [-3.052, 3.533, 10.43], [-0.004, 3.551, 10.47], [0.002, 1.635, 11.946], [1.553, 4.355, 11.936], [-1.058, 6.954, 12.292], [-1.818, 4.398, 12.325], [2.468, 1.924, 13.138], [0.573, 5.868, 14.065], [-1.556, 2.326, 14.274], [-1.536, 7.75, 14.761], [1.051, 2.989, 15.283], [-3.496, 5.706, 15.159], [-1.195, 4.891, 15.565], [-1.277, 1.505, 16.749], [-5.114, 5.957, 17.188], [-3.579, 3.347, 17.08], [-2.38, 6.511, 17.813], [-0.839, 3.95, 17.853], [1.492, 3.17, 18.18], [-4.732, 4.906, 19.398], [-2.453, 4.04, 19.856], [-0.981, 1.547, 19.848]]}}, {"contact_face": "(011)", "contact_strains_percent": [1.8, -4.1], "area_angstrom2": 41.0, "formula": "C45Ga22Sc13Si46", "electron_barrier_eV": 1.1, "hole_barrier_eV": 1.81, "interface_energy_J_per_m2": 1.51, "rough_electron_barrier_at_the_opposite_face_eV": 1.31, "k_mesh": [6, 4, 1], "largest_force_eV_per_angstrom": 0.061, "relaxation_settled": true, "thickest_mixed_layer_angstrom": 0.0, "contact_atoms": 35, "contact_atoms_over_3.6_angstrom_from_the_semiconductors": 23, "structure_from_the_learned_potential": {"lattice_angstrom": [[4.615, 2.664, 0.0], [-6.153, 5.329, 0.0], [-2.707, 1.147, 38.532]], "species": ["Sc", "Ga", "Sc", "Ga", "Sc", "Ga", "Sc", "Ga", "Si", "Ga", "Si", "Si", "Si", "Si", "Si", "C", "C", "C", "C", "C", "Si", "Si", "Si", "Si", "Si", "C", "C", "C", "C", "C", "Si", "Si", "Si", "Si", "Si", "C", "C", "C", "C", "C", "Si", "Si", "Si", "Si", "Si", "C", "C", "C", "C", "C", "Si", "Si", "Si", "Si", "Si", "C", "C", "C", "C", "C", "Si", "Si", "Si", "Si", "Si", "C", "C", "C", "C", "C", "Si", "Si", "Si", "Si", "Si", "C", "C", "C", "C", "C", "Si", "Si", "Si", "Si", "Si", "C", "C", "C", "C", "C", "Si", "Si", "Si", "Si", "Si", "C", "C", "C", "C", "C", "Sc", "Sc", "Ga", "Sc", "Ga", "Ga", "Ga", "Ga", "Sc", "Sc", "Ga", "Ga", "Ga", "Ga", "Ga", "Ga", "Sc", "Sc", "Sc", "Sc", "Ga", "Ga", "Ga", "Ga", "Ga", "Ga"], "cartesian_positions_angstrom": [[1.452, 4.758, -15.335], [-0.356, 2.388, -15.388], [-1.612, 7.409, -15.29], [-3.465, 5.075, -15.229], [-1.368, 4.174, -13.364], [3.584, 3.919, -13.116], [1.598, 1.735, -13.3], [-4.196, 4.109, -12.918], [1.301, 4.486, -12.654], [-2.037, 6.756, -12.649], [-0.023, 1.8, -10.446], [-4.611, 4.423, -10.38], [-1.537, 4.443, -10.458], [-3.037, 7.108, -10.382], [1.517, 4.448, -10.344], [1.535, 0.898, -9.839], [-0.016, 3.548, -9.753], [3.079, 3.559, -9.78], [-1.523, 6.21, -9.728], [-3.071, 3.561, -9.745], [1.538, 0.896, -7.891], [-0.011, 3.549, -7.867], [3.082, 3.559, -7.87], [-3.081, 3.558, -7.86], [-1.531, 6.216, -7.853], [1.54, 2.666, -7.264], [-3.083, 5.336, -7.255], [-6.146, 5.337, -7.26], [0.001, 5.324, -7.241], [-1.543, 2.665, -7.245], [-3.08, 5.332, -5.351], [-1.536, 2.665, -5.348], [0.003, 5.33, -5.347], [0.003, 0.003, -5.353], [1.541, 2.663, -5.354], [1.537, 0.889, -4.722], [-3.074, 3.554, -4.72], [-1.539, 6.218, -4.724], [3.078, 3.552, -4.723], [0.004, 3.553, -4.722], [1.538, 0.888, -2.831], [-3.077, 3.553, -2.831], [-1.538, 6.217, -2.831], [3.077, 3.553, -2.831], [0.0, 3.553, -2.831], [0.0, 1.776, -2.204], [-4.615, 4.441, -2.204], [-3.077, 7.105, -2.204], [1.538, 4.441, -2.204], [-1.538, 4.441, -2.204], [0.0, 1.776, -0.317], [-4.615, 4.441, -0.317], [-3.077, 7.105, -0.317], [1.538, 4.441, -0.317], [-1.538, 4.441, -0.317], [-3.077, 5.329, 0.307], [-1.538, 2.664, 0.307], [0.0, 5.329, 0.307], [0.0, 0.0, 0.307], [1.538, 2.664, 0.307], [-3.077, 5.329, 2.2], [-1.538, 2.664, 2.2], [0.0, 5.329, 2.2], [0.0, 0.0, 2.2], [1.538, 2.664, 2.2], [0.0, 1.776, 2.831], [-4.615, 4.441, 2.831], [-3.077, 7.105, 2.831], [1.538, 4.441, 2.831], [-1.538, 4.441, 2.831], [0.0, 1.773, 4.721], [-4.614, 4.442, 4.718], [-3.075, 7.105, 4.718], [1.538, 4.438, 4.718], [-1.536, 4.44, 4.719], [1.542, 0.889, 5.353], [-3.076, 3.551, 5.343], [-1.537, 6.218, 5.347], [3.074, 3.549, 5.351], [0.001, 3.549, 5.35], [-3.081, 3.549, 7.224], [-1.532, 6.22, 7.231], [-0.001, 3.55, 7.234], [3.07, 3.544, 7.236], [-4.608, 6.218, 7.24], [-0.002, 5.328, 7.853], [-1.545, 2.656, 7.844], [0.003, 0.008, 7.851], [-3.063, 5.322, 7.856], [1.531, 2.659, 7.883], [-1.571, 2.653, 9.722], [-0.014, 5.314, 9.753], [0.033, 0.061, 9.742], [-3.001, 5.279, 9.752], [1.497, 2.663, 9.794], [-0.063, 3.544, 10.392], [-1.503, 6.279, 10.402], [-4.551, 6.178, 10.418], [-3.085, 3.507, 10.421], [3.063, 3.55, 10.428], [-3.073, 7.054, 11.861], [-4.552, 4.326, 12.057], [0.036, 4.062, 12.457], [-1.929, 2.167, 12.354], [1.119, 2.233, 13.66], [-2.118, 4.892, 13.46], [4.13, 3.013, 14.222], [1.095, 5.669, 14.619], [-3.88, 5.866, 15.389], [-0.769, 3.242, 15.444], [-1.103, 6.332, 15.47], [2.16, 3.663, 15.672], [-1.944, 5.034, 17.43], [1.138, 2.363, 17.477], [-4.135, 5.56, 18.236], [-1.056, 2.917, 18.264], [3.888, 2.609, 17.878], [0.785, 5.293, 17.91], [-2.228, 4.672, 20.267], [0.865, 2.013, 20.264], [-0.432, 6.99, 20.168], [2.673, 4.301, 20.168], [-2.592, 7.534, 21.144], [0.488, 4.867, 21.082], [-3.962, 5.732, 22.328], [-0.825, 3.06, 22.308]]}, "structure_relaxed_in_r2scan": {"lattice_angstrom": [[4.615, 2.664, 0.0], [-6.153, 5.329, 0.0], [-2.442, 1.422, 38.525]], "species": ["Sc", "Ga", "Sc", "Ga", "Sc", "Ga", "Sc", "Ga", "Si", "Ga", "Si", "Si", "Si", "Si", "Si", "C", "C", "C", "C", "C", "Si", "Si", "Si", "Si", "Si", "C", "C", "C", "C", "C", "Si", "Si", "Si", "Si", "Si", "C", "C", "C", "C", "C", "Si", "Si", "Si", "Si", "Si", "C", "C", "C", "C", "C", "Si", "Si", "Si", "Si", "Si", "C", "C", "C", "C", "C", "Si", "Si", "Si", "Si", "Si", "C", "C", "C", "C", "C", "Si", "Si", "Si", "Si", "Si", "C", "C", "C", "C", "C", "Si", "Si", "Si", "Si", "Si", "C", "C", "C", "C", "C", "Si", "Si", "Si", "Si", "Si", "C", "C", "C", "C", "C", "Sc", "Sc", "Ga", "Sc", "Ga", "Ga", "Ga", "Ga", "Sc", "Sc", "Ga", "Ga", "Ga", "Ga", "Ga", "Ga", "Sc", "Sc", "Sc", "Sc", "Ga", "Ga", "Ga", "Ga", "Ga", "Ga"], "cartesian_positions_angstrom": [[1.4, 4.798, -15.669], [-0.454, 2.296, -15.3], [-1.572, 7.404, -15.628], [-3.494, 5.069, -14.98], [-1.438, 4.016, -13.166], [3.334, 3.755, -13.367], [1.353, 1.6, -13.0], [-4.377, 3.946, -12.906], [1.196, 4.408, -12.648], [-2.176, 6.749, -12.784], [-0.026, 1.836, -10.454], [-4.582, 4.439, -10.375], [-1.523, 4.438, -10.447], [-3.028, 7.116, -10.398], [1.521, 4.456, -10.328], [1.549, 0.909, -9.836], [0.002, 3.563, -9.707], [3.088, 3.568, -9.786], [-1.509, 6.225, -9.751], [-3.067, 3.567, -9.723], [1.544, 0.906, -7.892], [0.001, 3.56, -7.85], [3.087, 3.566, -7.88], [-3.073, 3.565, -7.853], [-1.521, 6.225, -7.87], [1.551, 2.671, -7.249], [-3.072, 5.348, -7.253], [-6.141, 5.344, -7.258], [0.006, 5.338, -7.226], [-1.536, 2.669, -7.234], [-3.075, 5.339, -5.353], [-1.536, 2.667, -5.346], [0.002, 5.334, -5.344], [0.006, 0.009, -5.357], [1.546, 2.667, -5.353], [1.541, 0.893, -4.718], [-3.074, 3.56, -4.717], [-1.537, 6.225, -4.719], [3.081, 3.556, -4.718], [0.005, 3.555, -4.717], [1.538, 0.888, -2.831], [-3.077, 3.553, -2.831], [-1.538, 6.217, -2.831], [3.077, 3.553, -2.831], [0.0, 3.553, -2.831], [0.0, 1.776, -2.204], [-4.615, 4.441, -2.204], [-3.077, 7.105, -2.204], [1.538, 4.441, -2.204], [-1.538, 4.441, -2.204], [0.0, 1.776, -0.317], [-4.615, 4.441, -0.317], [-3.077, 7.105, -0.317], [1.538, 4.441, -0.317], [-1.538, 4.441, -0.317], [-3.077, 5.329, 0.307], [-1.538, 2.664, 0.307], [0.0, 5.329, 0.307], [0.0, 0.0, 0.307], [1.538, 2.664, 0.307], [-3.077, 5.329, 2.2], [-1.538, 2.664, 2.2], [0.0, 5.329, 2.2], [0.0, 0.0, 2.2], [1.538, 2.664, 2.2], [0.0, 1.776, 2.831], [-4.615, 4.441, 2.831], [-3.077, 7.105, 2.831], [1.538, 4.441, 2.831], [-1.538, 4.441, 2.831], [0.001, 1.781, 4.721], [-4.614, 4.448, 4.718], [-3.075, 7.111, 4.717], [1.538, 4.446, 4.717], [-1.537, 4.448, 4.719], [1.543, 0.896, 5.35], [-3.077, 3.559, 5.343], [-1.536, 6.226, 5.346], [3.074, 3.557, 5.348], [0.001, 3.559, 5.348], [-3.08, 3.563, 7.228], [-1.53, 6.234, 7.235], [0.001, 3.566, 7.236], [3.073, 3.561, 7.236], [-4.607, 6.234, 7.239], [-0.0, 5.343, 7.861], [-1.543, 2.675, 7.842], [0.005, 0.026, 7.848], [-3.062, 5.34, 7.855], [1.535, 2.675, 7.881], [-1.565, 2.681, 9.719], [-0.007, 5.332, 9.769], [0.038, 0.068, 9.737], [-3.011, 5.304, 9.749], [1.496, 2.691, 9.793], [-0.061, 3.562, 10.409], [-1.506, 6.3, 10.398], [-4.555, 6.199, 10.427], [-3.08, 3.54, 10.426], [3.071, 3.572, 10.422], [-3.069, 7.107, 11.828], [-4.541, 4.361, 12.113], [0.161, 4.118, 12.508], [-1.814, 2.288, 12.344], [1.135, 2.202, 13.686], [-2.019, 5.004, 13.508], [4.181, 2.988, 14.264], [1.227, 5.77, 14.64], [-3.827, 5.907, 15.527], [-0.719, 3.26, 15.566], [-1.01, 6.314, 15.507], [2.147, 3.657, 15.612], [-1.855, 5.064, 17.571], [1.258, 2.419, 17.62], [-4.041, 5.61, 18.481], [-0.934, 2.946, 18.516], [4.069, 2.78, 17.526], [0.961, 5.439, 17.608], [-2.609, 4.118, 20.498], [0.448, 1.432, 20.607], [-0.749, 6.535, 19.734], [2.362, 3.831, 19.702], [-2.868, 7.132, 20.712], [0.205, 4.437, 20.639], [-3.804, 5.88, 22.585], [-0.651, 3.263, 22.617]]}}], "notes_on_the_results": {"notes": ["the search could add or remove atoms at the chemical potentials given, as if from a reservoir, and the interface energy includes what that gained; had the two crystals been their only source, with pure elements left over, the same cells would give 1.98 J/m², or less if those elements reacted in turn"]}, "run_times": ["structure search with the learned potential PET-MAD, 5 runs (118 to 206 atoms): 385 to 1,139 s each on 16 vCPUs (AMD EPYC, Intel Xeon).", "r²SCAN relaxation in our DFT code, 4 runs (118 to 206 atoms): 100 to 299 s each on 16 vCPUs (AMD EPYC).", "r²SCAN single point in our DFT code (206 atoms): 1,344 s on 16 vCPUs (AMD EPYC).", "r²SCAN single point in our DFT code, 3 runs (118 to 167 atoms): 107 to 252 s each on 16 vCPUs (AMD EPYC, Intel Xeon)."]}